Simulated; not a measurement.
{"formula": "LaPtIn5", "space_group": "P4/mmm", "property": "relaxed structure and formation energy", "method": {"name": "r²SCAN", "program": "dft", "known_error": "On alloys and other crystals with few anions or none in our tests, it missed measured formation enthalpies by 0.05 eV per atom and volumes by 1.5% on average. Its competing phases and elements may have used one too. Put on one zero, their energies agreed within 0.13 meV per atom in nine of ten, but about one magnetic run in fifty ended in another state."}, "notes": ["A learned potential took the relaxation's first steps, and DFT finished it. No distortion of lower symmetry was looked for, except any that an order of spins or orbitals brings, so the crystal may be unstable against one.", "The values with spin–orbit coupling rest on a further run, with no atom moved. All the others leave it out.", "The hull is built from a list of measured and predicted phases of these elements, in the same method. Most of those were relaxed by a learned potential and then loosely by DFT, which in a few left the potential's cell as it was.", "In our tests the cohesive energies of 22 transition metals missed by 0.4 eV per atom on average, and a compound carries its elements' errors in proportion.", "The states at the Fermi level are averaged over about 0.1 eV.", "A label such as In1 counts that element's sites, in the structure's order.", "The formation energy is relative to double hcp La, fcc Pt and tetragonal In.", "Our list of phases has no other structure of this formula, so none was compared."], "structure": {"cell": {"a": 4.759, "c": 7.618}, "sites": [["La", "1a", 0, 0, 0], ["Pt", "1b", 0, 0, 0.5], ["In", "1c", 0.5, 0.5, 0], ["In", "4i", 0, 0.5, 0.3034]], "relaxed_in": "r²SCAN", "before_relaxation": {"source": "a calculated one from the Alexandria database", "space_group": "P4/mmm", "cell": {"a": 4.798, "c": 7.62}, "sites": [["La", "1a", 0, 0, 0], ["Pt", "1b", 0, 0, 0.5], ["In", "1c", 0.5, 0.5, 0], ["In", "4i", 0, 0.5, 0.3012]]}}, "values": {"formation_energy_eV_per_atom": -0.611, "energy_above_hull_meV_per_atom": 0, "cohesive_energy_eV_per_atom": 3.7, "band_gap_eV": 0.0, "states_at_fermi_level_per_eV_per_atom": 0.4, "unenhanced_sommerfeld_coefficient_mJ_per_K2_per_mol_of_atoms": 0.95, "density_g_per_cm3": 8.74, "volume_Å3_per_atom": 24.65, "magnetic_order": "none", "formation_energy_with_spin_orbit_eV_per_atom": -0.607, "band_gap_with_spin_orbit_eV": 0.0, "states_at_fermi_level_with_spin_orbit_per_eV_per_atom": 0.4, "dimensions_of_bonding": 3, "is_polar": false, "nearest_neighbours_Å": {"Pt–In": 2.81, "In–In": 2.99, "La–In": 3.32}, "neighbours": {"La": "12 In (8 at 3.32 and 4 at 3.37 Å)", "Pt": "8 In at 2.81 Å [cube]", "In1": "8 In at 3.32 Å and 4 La at 3.37 Å [cuboctahedron]", "In2": "2 Pt at 2.81 Å, 7 In (1 at 2.99, 2 at 3.32 and 4 at 3.37 Å) and 2 La at 3.32 Å"}, "shortest_distances_of_other_pairs_Å": {"La–Pt": 3.81}, "lowest_mixture_of_other_formulas": [{"formula": "La2PtIn8", "space_group": "P4/mmm", "share_of_atoms": 0.524, "formation_energy_eV_per_atom": -0.606, "structure_is_by_analogy": true}, {"formula": "LaPt2In7", "space_group": "I4/mmm", "share_of_atoms": 0.476, "formation_energy_eV_per_atom": -0.617, "structure_is_by_analogy": true}], "energy_above_that_mixture_meV_per_atom": 0}, "notes_on_the_results": {"notes": ["The relaxed crystal is itself among the listed phases, one from Alexandria.", "No moments survive from a start with parallel spins."]}, "run_times": {"relaxation_and_ground_state": ["The learned potential PET-MAD, first guess at the structure, which DFT may not use (7 atoms): 13 s on 4 vCPUs (AMD EPYC).", "r²SCAN single point, 4 runs (7 atoms): from 10 s (75 k-points, spin-polarised) to 21 s (512 k-points) on 4 vCPUs (AMD EPYC), summing to 55 s.", "r²SCAN relaxation (7 atoms, 216 k-points, 5 steps): 17 s on 4 vCPUs (AMD EPYC).", "r²SCAN single point with band energies (7 atoms, 256 k-points, bands at 144 k-points): 19 s on 4 vCPUs (AMD EPYC).", "r²SCAN single point with density of states (7 atoms, 108 k-points, 864-point k-mesh for the density of states): 18 s on 4 vCPUs (AMD EPYC).", "r²SCAN+SOC single point with density of states (7 atoms, 108 k-points, 864-point k-mesh for the density of states): 15 s on 16 vCPUs (AMD EPYC).", "Together these used 12 vCPU-minutes."]}}